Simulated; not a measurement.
{"formula": "Ba4CuZn4", "space_group": "P4_2/nmc", "property": "relaxed structure and formation energy", "method": {"name": "r²SCAN+rVV10", "program": "dft", "known_error": "On crystals of molecules or chains in our tests, it missed measured formation enthalpies by 0.07 eV per atom and volumes by 3% on average. Its competing phases and elements may have used any of our builds. Put on one zero, their energies agreed within 0.13 meV per atom in nine of ten, but about one magnetic run in fifty ended in another state."}, "notes": ["A learned potential took the relaxation's first steps, and DFT finished it. No distortion of lower symmetry was looked for, except any that an order of spins or orbitals brings, so the crystal may be unstable against one.", "The hull is built from a list of measured and predicted phases of these elements, in the same method. Most of those were relaxed by a learned potential and then loosely by DFT, which in a few left the potential's cell as it was.", "In our tests the cohesive energies of 22 transition metals missed by 0.4 eV per atom on average, and a compound carries its elements' errors in proportion.", "The states at the Fermi level are averaged over about 0.1 eV.", "The formation energy is relative to bcc Ba, fcc Cu and hcp Zn.", "Our list of phases has no other structure of this formula, so none was compared."], "structure": {"origin_choice": 2, "cell": {"a": 9.47, "c": 6.349}, "sites": [["Ba", "8g", 0.25, 0.0419, 0.0849], ["Cu", "2a", 0.75, 0.25, 0.75], ["Zn", "8g", 0.25, 0.6011, 0.6001]], "relaxed_in": "r²SCAN+rVV10", "before_relaxation": {"source": "a calculated one from the Alexandria database", "space_group": "P4_2/nmc", "origin_choice": 2, "cell": {"a": 9.75, "c": 6.42}, "sites": [["Ba", "8g", 0.25, 0.0412, 0.0841], ["Cu", "2a", 0.75, 0.25, 0.75], ["Zn", "8g", 0.25, 0.5978, 0.5976]]}}, "values": {"formation_energy_eV_per_atom": -0.081, "energy_above_hull_meV_per_atom": 90, "cohesive_energy_eV_per_atom": 2.28, "band_gap_eV": 0.0, "states_at_fermi_level_per_eV_per_atom": 0.81, "unenhanced_sommerfeld_coefficient_mJ_per_K2_per_mol_of_atoms": 1.91, "density_g_per_cm3": 5.1, "volume_Å3_per_atom": 31.63, "magnetic_order": "none", "dimensions_of_bonding": 1, "is_polar": false, "nearest_neighbours_Å": {"Cu–Zn": 2.63, "Ba–Cu": 2.96}, "neighbours": {"Ba": "1 Cu at 2.96 Å and 4 Zn (2 at 3.32, 1 at 3.36 and 1 at 3.54 Å)", "Cu": "4 Zn at 2.63 Å and 4 Ba at 2.96 Å", "Zn": "1 Cu at 2.63 Å, 3 Zn (2 at 2.76 and 1 at 2.82 Å) and 4 Ba (2 at 3.32, 1 at 3.36 and 1 at 3.54 Å)"}, "shortest_distances_of_other_pairs_Å": {"Ba–Ba": 3.94}, "lowest_mixture_of_other_formulas": [{"formula": "Ba2Zn", "space_group": "I4/mmm", "share_of_atoms": 0.458, "formation_energy_eV_per_atom": -0.144, "structure_is_from": "the Materials Project"}, {"formula": "BaCu2Zn3", "space_group": "Cmcm", "share_of_atoms": 0.333, "formation_energy_eV_per_atom": -0.185, "structure_is_from": "Alexandria"}, {"formula": "Ba2Zn3", "space_group": "Immm", "share_of_atoms": 0.208, "formation_energy_eV_per_atom": -0.208, "structure_is_from": "Alexandria"}], "energy_above_that_mixture_meV_per_atom": 90}, "notes_on_the_results": {"notes": ["The strongest bonds, judged by their lengths, form chains, and the shortest contact between those is Ba–Zn at 3.87 Å.", "No lower state came from starting with parallel spins. The first, coarse run had moments, which died in the relaxation."]}, "run_times": {"relaxation_and_ground_state": ["The learned potential PET-MAD, first guess at the structure, which DFT may not use (18 atoms): 11 s on 4 vCPUs (AMD EPYC).", "r²SCAN+rVV10 single point, 2 runs (18 atoms): 29 s (72 k-points, light settings) and 71 s (16 k-points, spin-polarised) on 4 vCPUs (Intel Xeon).", "r²SCAN+rVV10 single point, 3 runs (18 atoms): from 13 s (160 k-points) to 31 s (72 k-points, spin-polarised, light settings) on 16 vCPUs (Intel Xeon), summing to 59 s.", "r²SCAN+rVV10 relaxation, 2 runs (18 atoms, 72 k-points, spin-polarised, 4 steps): 91 s to 1.7 min each on 16 vCPUs (Intel Xeon).", "r²SCAN+rVV10 single point with band energies (18 atoms, 72 k-points, bands at 66 k-points): 34 s on 16 vCPUs (Intel Xeon).", "Together these used 84 vCPU-minutes."]}}